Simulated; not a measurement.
{"property": "how strain changes a point defect's energies", "host": "fluorite-type NiSi2", "formula": "NiSi2", "defect": "a vacancy of Ni", "symbol": "v_Ni", "method": "Plane-wave PAW DFT, in a supercell of 96 sites with 6×6×6 k-points, Methfessel–Paxton smearing of 0.2 eV and the defect's own symmetry, at 0 K and without vibrations, dispersion or spin–orbit coupling. It started on that site and was rattled and relaxed, and no other site was searched. PBEsol relaxed the atoms to 0.005 eV/Å without strain, and to 0.01 at each strain of the series. r²SCAN and RPBE each moved the atoms again, without strain. Each method has its own lattice and elastic constants, and its cutoff's middle is 390 eV in PBEsol, 570 eV in r²SCAN and 390 eV in RPBE. Each relaxed cell was searched for lower electronic states of that symmetry. A strained one starts from the unstrained structure and magnetic order, so another form may come lower under strain. Dipoles come from the stress less the perfect supercell's, averaged over the defect's own symmetry.", "known_error": "On about 4×4×4 k-points the main method (PBEsol, or RPBE in Fe, Co and Ni) missed 63 measured volumes of solutes and vacancies in elemental metals by just over 25% of their mean size on average, with every clear sign right, which narrowly fails a mark that was set beforehand. It was worst in iron and for both vacancies that were checked, whose contractions came out about twice the measured ones. No compound was checked. The series' departures from straight lines depend on the k-mesh, and are unsure.", "definitions": "Strain and stress are positive in tension. The conventional cell's a lies along x and its b in the plane of x and y, and tensors are listed as xx, yy, zz, yz, xz and xy. The elastic dipole is minus the formation energy's slope in the strain, with the atoms' chemical potentials fixed. The relaxation volume is that energy's slope in the pressure, where 1 Å³ is 6.24 meV/GPa. It's the crystal's change of volume at a fixed number of sites. An atom's listed neighbours are only its nearest, and may leave out bonds that are over about a tenth longer. So these volumes and the series leave out the new site that a vacancy's atom may take elsewhere, which its formation volume and enthalpy would include. Under biaxial strain the crystal is a film on the named plane with a free face, and under uniaxial stress a bar along the named direction with free sides, both by linear elasticity.", "notes": [], "host_crystal": {"space_group": "Fm-3m", "a_b_c_Å": {"PBEsol": [5.39, 5.39, 5.39], "r²SCAN": [5.386, 5.386, 5.386], "RPBE": [5.479, 5.479, 5.479]}, "volume_per_atom_Å3": {"PBEsol": 13.05, "r²SCAN": 13.02, "RPBE": 13.7}, "bulk_modulus_GPa": {"PBEsol": 160, "r²SCAN": 162, "RPBE": 138}, "elastic_constants_in_PBEsol_GPa": {"C11": 198, "C12": 141, "C44": 81}}, "structure_in_PBEsol": {"point_group_within_0.04_Å": "m-3m", "in_words": "A site of Ni, which in the perfect crystal has 8 neighbours at a mean 2.33 Å, is empty, with 8 Si at 2.21 Å from its middle.", "nearest_atoms_Å": ["Si 1.28 1.28 1.28", "Si -1.28 1.28 -1.28", "Si -1.28 -1.28 1.28", "Si -1.28 -1.28 -1.28", "Si 1.28 1.28 -1.28", "Si 1.28 -1.28 1.28", "Si 1.28 -1.28 -1.28", "Si -1.28 1.28 1.28"]}, "elastic_dipole_eV": {"PBEsol": [-5.9, -5.9, -5.9, 0.0, 0.0, 0.0], "r²SCAN": [-5.6, -5.6, -5.6, 0.0, 0.0, 0.0], "RPBE": [-5.6, -5.6, -5.6, 0.0, 0.0, 0.0]}, "relaxation_volume_Å3": {"PBEsol": -5.9, "r²SCAN": -5.6, "RPBE": -6.5}, "slopes_of_the_formation_energy": {"meV_per_%_of_biaxial_strain": {"(0 0 1)": {"PBEsol": 34, "r²SCAN": 35, "RPBE": 33}}, "meV_per_%_of_strain_under_uniaxial_stress": {"[1 0 0]": {"PBEsol": 10, "r²SCAN": 10, "RPBE": 10}}}, "agreement_of_the_methods": "Each of the defect's volumes and slopes has 3 methods. Of the 3 that aren't close to zero, they agree on every sign, and their range is a median 6% of the largest size. With PBEsol on 8×8×8 k-points, the relaxation volume of the defect is -6.1 Å³ against -5.9, which differs by 2% of the host's volume per atom. Its dipole's components change by up to 0.3 eV and its principal values by 0.3, of at most 5.9.", "series_in_PBEsol": {"hydrostatic_pressure": {"volume_change_%": [-1.5, 0.0, 1.5], "pressure_GPa": [2.49, 0.0, -2.32], "defect": {"change_in_formation_energy_meV": [-94, 0, 83], "mean_distance_from_an_empty_site_of_Ni_to_its_neighbours_Å": [2.198, 2.213, 2.227]}}, "biaxial_strain_on_(0 0 1)": {"strain_%": [-2.0, -1.0, 0.0, 1.0, 2.0], "stress_GPa": [-3.0, -1.44, 0.0, 1.37, 2.76], "volume_change_per_unit_strain": 0.57, "defect": {"change_in_formation_energy_meV": [-106, -43, 0, 31, 66], "mean_distance_from_an_empty_site_of_Ni_to_its_neighbours_Å": [2.207, 2.209, 2.213, 2.221, 2.231]}}, "uniaxial_stress_along_[1 0 0]": {"strain_%": [-1.0, 0.0, 1.0], "stress_GPa": [-0.8, 0.0, 0.81], "volume_change_per_unit_strain": 0.17, "defect": {"change_in_formation_energy_meV": [-11, 0, 8], "mean_distance_from_an_empty_site_of_Ni_to_its_neighbours_Å": [2.212, 2.213, 2.216]}}}, "run_times": ["PBEsol relaxation, in the DFT code (95 atoms): 19 s on 16 vCPUs (AMD EPYC).", "PBEsol relaxation and search for lower states of the perfect supercell, in the DFT code, 2 runs (96 atoms): 55 to 104 s each on 16 vCPUs (AMD EPYC).", "PBEsol relaxation and search for lower states, in the DFT code, 2 runs (95 atoms): 90 to 91 s each on 16 vCPUs (AMD EPYC).", "PBEsol relaxations and searches for lower states under strain of the perfect supercell, in the DFT code, 3 runs (96 atoms): 97 to 246 s each on 16 vCPUs (AMD EPYC).", "PBEsol relaxations and searches for lower states under strain, in the DFT code, 3 runs (95 atoms): 152 to 446 s each on 16 vCPUs (AMD EPYC).", "r²SCAN relaxation and search for lower states of the perfect supercell, in the DFT code (96 atoms): 91 s on 16 vCPUs (AMD EPYC).", "r²SCAN relaxation and search for lower states, in the DFT code (95 atoms): 147 s on 16 vCPUs (AMD EPYC).", "RPBE relaxation and search for lower states of the perfect supercell, in the DFT code (96 atoms): 55 s on 16 vCPUs (AMD EPYC).", "RPBE relaxation and search for lower states, in the DFT code (95 atoms): 83 s on 16 vCPUs (AMD EPYC)."]}